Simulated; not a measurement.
{"formula": "BaIn2As2", "space_group": "P2/m", "property": "infrared spectrum", "method": {"name": "r²SCAN+rVV10, from the harmonic vibrations at Γ and the Born charges, with the response to a field in r²SCAN", "program": "dft", "known_error": "In our tests of r²SCAN on 200 measured infrared and Raman lines of 41 crystals, half of the frequencies were within 1.6% and nine in ten within 7%, soft ones worst, but no intensity was compared with a measurement."}, "notes": ["By symmetry, the optical modes are 18Ag + 9Bg, seen in Raman spectra alone; and 10Au + 20Bu, seen in infrared spectra alone.", "Only a few kinds of bond are examined in naming a mode's motion, so it may also stretch others.", "The lines are at their harmonic, transverse frequencies. Stability away from Γ wasn't calculated. Intensities are areas, averaged over directions and for a mole of the formula as it's written. A relative one has the largest as 100, and is null where symmetry forbids the line. Brackets give the direction of the field that is absorbed. Only the main shares of the kinetic energy are given."], "caution": "Some of these results are doubtful; see the notes after them.", "values": {"infrared_active_lines": 30, "strongest_line_cm-1": 172, "its_intensity_km_per_mol": 189, "total_intensity_km_per_mol": 1271, "highest_polar_longitudinal_frequency_cm-1": 215, "lines": [{"frequency_cm-1": 35, "symmetry": "Ag", "relative_intensity": null, "raman_active": true, "kinetic_energy": "Ba 46%, In 32%, As 22%"}, {"frequency_cm-1": 36, "symmetry": "Bu (⊥ b)", "relative_intensity": 0, "raman_active": false, "kinetic_energy": "In 46%, As 28%, Ba 26%"}, {"frequency_cm-1": 39, "symmetry": "Bg", "relative_intensity": null, "raman_active": true, "kinetic_energy": "In 39%, Ba 35%, As 25%"}, {"frequency_cm-1": 41, "symmetry": "Au (∥ b)", "relative_intensity": 0, "raman_active": false, "kinetic_energy": "In 50%, As 27%, Ba 23%"}, {"frequency_cm-1": 44, "symmetry": "Bu (⊥ b)", "relative_intensity": 8, "raman_active": false, "kinetic_energy": "Ba 46%, In 31%, As 23%"}, {"frequency_cm-1": 53, "symmetry": "Au (∥ b)", "relative_intensity": 0, "raman_active": false, "kinetic_energy": "In 40%, Ba 38%, As 23%"}, {"frequency_cm-1": 56, "symmetry": "Ag", "relative_intensity": null, "raman_active": true, "kinetic_energy": "In 46%, Ba 37%, As 18%"}, {"frequency_cm-1": 57, "symmetry": "Bg", "relative_intensity": null, "raman_active": true, "kinetic_energy": "In 76%, As 24%"}, {"frequency_cm-1": 59, "symmetry": "Bu (⊥ b)", "relative_intensity": 1, "raman_active": false, "kinetic_energy": "In 48%, Ba 34%, As 18%"}, {"frequency_cm-1": 62, "symmetry": "Ag", "relative_intensity": null, "raman_active": true, "kinetic_energy": "In 71%, As 29%"}, {"frequency_cm-1": 64, "symmetry": "Au (∥ b)", "relative_intensity": 0, "raman_active": false, "kinetic_energy": "In 77%, As 22%"}, {"frequency_cm-1": 66, "symmetry": "Bg", "relative_intensity": null, "raman_active": true, "kinetic_energy": "In 68%, As 21%"}, {"frequency_cm-1": 67, "symmetry": "Bu (⊥ b)", "relative_intensity": 3, "raman_active": false, "kinetic_energy": "Ba 48%, In 44%"}, {"frequency_cm-1": 68, "symmetry": "Bg", "relative_intensity": null, "raman_active": true, "kinetic_energy": "In 79%, As 20%"}, {"frequency_cm-1": 72, "symmetry": "Bu (⊥ b)", "relative_intensity": 1, "raman_active": false, "kinetic_energy": "In 72%"}, {"frequency_cm-1": 78, "symmetry": "Bg", "relative_intensity": null, "raman_active": true, "kinetic_energy": "Ba 51%, In 43%"}, {"frequency_cm-1": 79, "symmetry": "Au (∥ b)", "relative_intensity": 3, "raman_active": false, "kinetic_energy": "Ba 54%, In 40%"}, {"frequency_cm-1": 79, "symmetry": "Bu (⊥ b)", "relative_intensity": 6, "raman_active": false, "kinetic_energy": "Ba 61%, In 32%"}, {"frequency_cm-1": 80, "symmetry": "Ag", "relative_intensity": null, "raman_active": true, "kinetic_energy": "In 73%, As 22%"}, {"frequency_cm-1": 82, "symmetry": "Bu (⊥ b)", "relative_intensity": 2, "raman_active": false, "kinetic_energy": "In 52%, Ba 29%, As 18%"}, {"frequency_cm-1": 84, "symmetry": "Ag", "relative_intensity": null, "raman_active": true, "kinetic_energy": "Ba 44%, In 39%, As 17%"}, {"frequency_cm-1": 84, "symmetry": "Au (∥ b)", "relative_intensity": 0, "raman_active": false, "kinetic_energy": "Ba 73%, In 26%"}, {"frequency_cm-1": 91, "symmetry": "Au (∥ b)", "relative_intensity": 0, "raman_active": false, "kinetic_energy": "Ba 73%, In 26%"}, {"frequency_cm-1": 99, "symmetry": "Ag", "relative_intensity": null, "raman_active": true, "kinetic_energy": "Ba 60%, In 25%"}, {"frequency_cm-1": 103, "symmetry": "Bu (⊥ b)", "relative_intensity": 3, "raman_active": false, "kinetic_energy": "Ba 60%, In 27%"}, {"frequency_cm-1": 103, "symmetry": "Ag", "relative_intensity": null, "raman_active": true, "kinetic_energy": "In 63%, As 37%"}, {"frequency_cm-1": 109, "symmetry": "Bu (⊥ b)", "relative_intensity": 10, "raman_active": false, "kinetic_energy": "Ba 53%, In 31%, As 16%"}, {"frequency_cm-1": 116, "symmetry": "Bu (⊥ b)", "relative_intensity": 53, "raman_active": false, "kinetic_energy": "Ba 74%, In 17%"}, {"frequency_cm-1": 121, "symmetry": "Bu (⊥ b)", "relative_intensity": 14, "raman_active": false, "kinetic_energy": "Ba 68%, In 23%"}, {"frequency_cm-1": 128, "symmetry": "Ag", "relative_intensity": null, "raman_active": true, "kinetic_energy": "As 64%, In 34%"}, {"frequency_cm-1": 138, "symmetry": "Ag", "relative_intensity": null, "raman_active": true, "kinetic_energy": "As 50%, In 49%"}, {"frequency_cm-1": 143, "symmetry": "Bu (⊥ b)", "relative_intensity": 4, "raman_active": false, "kinetic_energy": "As 66%, In 24%"}, {"frequency_cm-1": 148, "symmetry": "Bu (⊥ b)", "relative_intensity": 72, "raman_active": false, "kinetic_energy": "As 72%, In 25%", "motion": "stretches In–As"}, {"frequency_cm-1": 149, "symmetry": "Ag", "relative_intensity": null, "raman_active": true, "kinetic_energy": "As 67%, In 33%"}, {"frequency_cm-1": 154, "symmetry": "Ag", "relative_intensity": null, "raman_active": true, "kinetic_energy": "As 75%, In 23%", "motion": "stretches In–As"}, {"frequency_cm-1": 161, "symmetry": "Bu (⊥ b)", "relative_intensity": 36, "raman_active": false, "kinetic_energy": "As 84%", "motion": "stretches In–As"}, {"frequency_cm-1": 167, "symmetry": "Bu (⊥ b)", "relative_intensity": 24, "raman_active": false, "kinetic_energy": "As 68%, In 30%", "motion": "stretches In–As"}, {"frequency_cm-1": 168, "symmetry": "Bg", "relative_intensity": null, "raman_active": true, "kinetic_energy": "As 77%, In 22%", "motion": "stretches In–As"}, {"frequency_cm-1": 169, "symmetry": "Ag", "relative_intensity": null, "raman_active": true, "kinetic_energy": "As 59%, In 41%", "motion": "stretches In–As"}, {"frequency_cm-1": 169, "symmetry": "Au (∥ b)", "relative_intensity": 27, "raman_active": false, "kinetic_energy": "As 76%, In 22%", "motion": "stretches In–As"}, {"frequency_cm-1": 171, "symmetry": "Bg", "relative_intensity": null, "raman_active": true, "kinetic_energy": "As 75%, In 25%", "motion": "stretches In–As"}, {"frequency_cm-1": 171, "symmetry": "Ag", "relative_intensity": null, "raman_active": true, "kinetic_energy": "As 66%, In 34%", "motion": "stretches In–As"}, {"frequency_cm-1": 172, "symmetry": "Bu (⊥ b)", "relative_intensity": 100, "raman_active": false, "kinetic_energy": "As 60%, In 38%", "motion": "stretches In–As"}, {"frequency_cm-1": 172, "symmetry": "Au (∥ b)", "relative_intensity": 94, "raman_active": false, "kinetic_energy": "As 71%, In 25%", "motion": "stretches In–As"}, {"frequency_cm-1": 179, "symmetry": "Au (∥ b)", "relative_intensity": 75, "raman_active": false, "kinetic_energy": "As 72%, In 26%", "motion": "stretches In–As"}, {"frequency_cm-1": 179, "symmetry": "Bg", "relative_intensity": null, "raman_active": true, "kinetic_energy": "As 72%, In 26%", "motion": "stretches In–As"}, {"frequency_cm-1": 179, "symmetry": "Ag", "relative_intensity": null, "raman_active": true, "kinetic_energy": "As 60%, In 40%", "motion": "stretches In–As"}, {"frequency_cm-1": 179, "symmetry": "Bu (⊥ b)", "relative_intensity": 26, "raman_active": false, "kinetic_energy": "As 68%, In 30%", "motion": "stretches In–As"}, {"frequency_cm-1": 183, "symmetry": "Bu (⊥ b)", "relative_intensity": 66, "raman_active": false, "kinetic_energy": "As 70%, In 27%", "motion": "stretches In–As"}, {"frequency_cm-1": 183, "symmetry": "Bg", "relative_intensity": null, "raman_active": true, "kinetic_energy": "As 79%, In 21%", "motion": "stretches In–As"}, {"frequency_cm-1": 185, "symmetry": "Au (∥ b)", "relative_intensity": 32, "raman_active": false, "kinetic_energy": "As 73%, In 22%", "motion": "stretches In–As"}, {"frequency_cm-1": 193, "symmetry": "Ag", "relative_intensity": null, "raman_active": true, "kinetic_energy": "As 59%, In 41%", "motion": "stretches In–As"}, {"frequency_cm-1": 194, "symmetry": "Ag", "relative_intensity": null, "raman_active": true, "kinetic_energy": "As 70%, In 28%", "motion": "stretches In–As"}, {"frequency_cm-1": 196, "symmetry": "Bu (⊥ b)", "relative_intensity": 2, "raman_active": false, "kinetic_energy": "As 72%, In 24%", "motion": "stretches In–As"}, {"frequency_cm-1": 211, "symmetry": "Bu (⊥ b)", "relative_intensity": 11, "raman_active": false, "kinetic_energy": "In 79%, As 21%", "motion": "stretches In–As"}, {"frequency_cm-1": 212, "symmetry": "Ag", "relative_intensity": null, "raman_active": true, "kinetic_energy": "In 57%, As 43%", "motion": "stretches In–As"}, {"frequency_cm-1": 215, "symmetry": "Ag", "relative_intensity": null, "raman_active": true, "kinetic_energy": "In 71%, As 29%", "motion": "stretches In–As"}]}, "structure": {"cell": {"a": 10.304, "b": 4.31, "c": 13.369, "beta": 95.61}, "sites": [["Ba", "1a", 0, 0, 0], ["Ba", "1g", 0.5, 0, 0.5], ["Ba", "2n", 0.1855, 0.5, 0.2859], ["In", "2m", 0.1157, 0, 0.569], ["In", "2m", 0.3936, 0, 0.0582], ["In", "2n", 0.2023, 0.5, 0.833], ["In", "2n", 0.4125, 0.5, 0.7231], ["As", "2m", 0.0558, 0, 0.7639], ["As", "2m", 0.4274, 0, 0.2611], ["As", "2n", 0.2333, 0.5, 0.0347], ["As", "2n", 0.2702, 0.5, 0.5376]], "relaxed_in": "r²SCAN+rVV10", "starting_structure": "a calculated one from the Open Quantum Materials Database"}, "ground_state": {"method": "r²SCAN+rVV10", "program": "dft", "energy_above_hull_meV_per_atom": 0, "magnetic_order": "none"}, "notes_on_the_results": {"notes": ["The second strongest line, at 172 cm⁻¹, is 94% as strong as the strongest, so a small error could make them change places.", "The Born charges, as means over directions and each element's atoms, are 2.87 for Ba, 1.91 for In and −3.34 for As. A line's dipole needn't follow from the mean Born charges, since their principal values run from 1.74 to 4.05 for Ba and from 0.89 to 2.49 for In.", "The remaining notes are on the crystal's structure and ground state.", "In r²SCAN+rVV10, a gap as narrow as this crystal's is often half the real one, or less."]}, "run_times": {"this_property": ["r²SCAN+rVV10 finite-difference Γ-point phonons with their ground state (20 atoms, 72 k-points): 13 min on 16 vCPUs (Intel Xeon).", "r²SCAN DFPT permittivity and Born charges with their ground state (20 atoms, 72 k-points, 120-point k-mesh for the density and further k-points of its own for the field's response): 9.1 min on 16 vCPUs (Intel Xeon).", "Together these used 5.9 vCPU-hours."]}}